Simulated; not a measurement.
{"formula": "K3NaOs2O9", "space_group": "P6_3/mmc", "property": "electric field gradients and quadrupole couplings", "method": {"name": "r²SCAN", "program": "dft", "known_error": "These runs use the DFT code's usual PAW data, as the ground state did."}, "notes": ["The gradients are for atoms at rest. Vzz is the tensor's principal value of largest size. A coupling is the size of eQVzz/h, for the isotope's tabulated quadrupole moment Q (Stone, IAEA, INDC(NDS)-0833, 2021). A site's number counts its element's sites in the structure's order.", "Spin–orbit coupling is left out, which can move the gradients at and beside Os. In our tests it moved some heavy elements' by next to nothing, and Bi's in Bi₂Se₃ by over half.", "We haven't compared a gradient at Os with measurement, so the known error doesn't cover it.", "The gradient at Os depends on how its open d shell is filled, which spin–orbit coupling, left out here, can change. In our tests on four salts of Fe with nearly degenerate d orbitals, the splittings were mostly 1.6 to 3 times too large.", "The remaining notes are on the crystal's structure and ground state.", "Without a U, r²SCAN can turn an insulating oxide or halide with moments into a metal.", "The magnetic orders were compared without spin–orbit coupling, which is strong on Os, and can change which is lowest.", "r²SCAN can give a metal moments that are too large, or that the real one lacks, and can choose the wrong order."], "caution": "Some of these results are doubtful; see the notes after them.", "values": {"sites": {"K1": {"Vzz_1e21_V_per_m2": 0.16, "asymmetry": 0.27, "isotope": "39K", "quadrupole_coupling_size_MHz": 0.233, "highest_NQR_line_MHz": 0.118}, "K2": {"Vzz_1e21_V_per_m2": 0.48, "asymmetry": 0.26, "isotope": "39K", "quadrupole_coupling_size_MHz": 0.695, "highest_NQR_line_MHz": 0.351}, "Na": {"Vzz_1e21_V_per_m2": -0.08, "asymmetry": 0.87, "isotope": "23Na", "quadrupole_coupling_size_MHz": 0.202, "highest_NQR_line_MHz": 0.113}, "Os": {"Vzz_1e21_V_per_m2": -12.1, "asymmetry": 0.97, "Vzz_axis": "at right angles to c", "isotope": "189Os", "quadrupole_coupling_size_MHz": 251, "highest_NQR_line_MHz": 144}, "O1": {"Vzz_1e21_V_per_m2": -8.48, "asymmetry": 0.0, "isotope": "17O", "quadrupole_coupling_size_MHz": 5.25, "highest_NQR_line_MHz": 1.57}, "O2": {"Vzz_1e21_V_per_m2": 4.39, "asymmetry": 0.11, "isotope": "17O", "quadrupole_coupling_size_MHz": 2.72, "highest_NQR_line_MHz": 0.813}}}, "structure": {"cell": {"a": 5.971, "c": 14.316}, "sites": [["K", "2b", 0, 0, 0.25], ["K", "4f", "1/3", "2/3", 0.1061], ["Na", "2a", 0, 0, 0], ["Os", "4f", "1/3", "2/3", 0.6496], ["O", "6h", 0.531, 0.062, 0.25], ["O", "12k", 0.1814, 0.3628, 0.5912]], "relaxed_in": "r²SCAN", "starting_structure": "a measured one from the Crystallography Open Database"}, "ground_state": {"method": "r²SCAN", "program": "dft", "energy_above_hull_meV_per_atom": 0, "magnetic_order": "antiferromagnetic", "kind_of_order_is_decided_in_this_method": false}, "notes_on_the_results": {"notes": ["By Löwdin's projections in the DFT code, Os's d orbitals hold 5.52 electrons, and dxy + dx²−y² − (dxz + dyz)/2 − dz² is −0.15, with z along the axis of Vzz. These counts move charge from anions to cations, so they compare only between sites with like neighbours, and to about 0.03 electron. A positive imbalance makes Vzz more positive, but uneven p orbitals, which aren't counted, often outweigh it.", "At K1, K2, Na, O1 and O2, a coarser mesh of k-points may change the gradient by up to a quarter, or by 0.04 × 10²¹ V/m² where it is small.", "The gradients are those of the magnetic state, whose order, uneven filling of the orbitals or slight distortion can give a site a gradient or an asymmetry that the structure's symmetry forbids. Where it makes a site's atoms differ, the largest is given. Vzz runs from −8.48 to −8.02 at O1 and from +4.11 to +4.39 at O2. An NQR line leaves out the hyperfine field of that order, which would split it.", "Where the asymmetry is near 1, Vzz's sign and axis say little.", "The remaining notes are on the crystal's structure and ground state.", "The magnetic order is undecided, since the lowest states are too close to rank with confidence.", "In its magnetic order, a distortion strains the crystal by up to 0.5% and shifts atoms by up to 0.09 Å, which is averaged out in the structure that is given.", "Spin–orbit coupling takes the ground state's density of states at the Fermi level from 0.13 to 0.21 per eV per atom."]}, "run_times": {"this_property": ["r²SCAN single point with electric field gradients (60 atoms, 120 k-points, spin-polarised): 3.1 min on 16 vCPUs (Intel Xeon).", "r²SCAN single point with electric field gradients on a coarser k-mesh as a check (60 atoms, 60 k-points, spin-polarised): 1.8 min on 16 vCPUs (Intel Xeon).", "r²SCAN single point (60 atoms, 200 k-points, spin-polarised): 10 min on 16 vCPUs (AMD EPYC).", "Together these used 4.0 vCPU-hours."]}}